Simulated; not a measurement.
{"formula": "Hf2Ni2Cu", "space_group": "P4/mbm", "property": "optical response and colour of a metal", "method": {"name": "r²SCAN", "program": "dft", "known_error": "In our tests on 21 metals, its reflectance near 633 nm missed the measured one by 4 percentage points in the median, but by 19 to 28 in copper, TiN and AuAl₂, and in an earlier test by 38 in VN."}, "notes": ["The spectrum is that of independent particles, without local fields or spin–orbit coupling. The free electrons' damping isn't calculated, but taken as 0.1 eV. The transitions between bands are smeared by 0.1 eV, and their lifetimes, which would smooth peaks and dips, are left out.", "A reflectance is a flat surface's at normal incidence, and the colour is that of its mirror reflection in daylight. They and ε are means over polarisations. The film is free-standing and has that mean ε, and the sunlight is AM1.5G. The sphere is far smaller than the wavelength, and a value for a range is a mean over photon energy.", "r²SCAN puts the filled d bands of Cu too high, so any transitions from them begin too low, in a true metal by some tenths of an eV.", "The lowest plasmon is taken as the first energy at which ε₁ rises through zero with an ε₂ under 2, or under 5 if that zero is sharp. The strongest peak of energy loss can lie far higher. Over 8 eV ε₁ often grazes zero, so the plasmon can be many eV wide, and another zero could have counted. Its energy hasn't been tested against measurement."], "structure": {"cell": {"a": 6.832, "c": 3.266}, "sites": [["Hf", "4g", 0.1746, 0.6746, 0], ["Ni", "4h", 0.3737, 0.8737, 0.5], ["Cu", "2b", 0, 0, 0.5]], "relaxed_in": "r²SCAN", "starting_structure": "a calculated one from the Alexandria database"}, "values": {"unscreened_plasma_energy_of_free_electrons_eV": 4.29, "least_unscreened_plasma_energy_over_polarisations_eV": 3.77, "polarisation_of_plasmon_and_onset": "along c", "lowest_plasmon_eV": 16.6, "interband_onset_eV": null, "reflectance_percent": {"450 nm": 47, "550 nm": 54, "633 nm": 56, "650 nm": 56}, "permittivity_at_633_nm": {"ε1": 0.46, "ε2": 23}, "interband_ε2": {"0.5 eV": 82, "0.75 eV": 59, "1 eV": 28, "1.25 eV": 21, "1.5 eV": 17, "2 eV": 22, "3 eV": 15, "5 eV": 8.9}, "colour_CIELAB": {"L*": 79, "a*": 0, "b*": 6, "C*": 6}, "sunlight_absorbed_by_an_opaque_piece_percent": 41, "daylight_through_a_10_nm_film_percent": 23, "width_of_hyperbolic_range_eV": 0.0, "absorption_of_a_small_sphere_in_water_um2_per_um3": {"400 to 700 nm": 15, "700 to 1350 nm": 6.0}, "mean_interband_ε2_from_800_to_2500_nm": 39}, "ground_state": {"method": "r²SCAN", "program": "dft", "energy_above_hull_meV_per_atom": 69, "magnetic_order": "none"}, "notes_on_the_results": {"notes": ["The free electrons' plasma energy is 4.29 eV (3.8 across c and 5.2 along c). The plasmon is given for light polarised along c, where the crystal conducts best. That polarisation's ε₁ first rises through zero at 2.49 eV, but with an ε₂ of 15 that is too damped to count as a plasmon. The lowest zero that is sharp, or has little loss, is the plasmon at 16.60 eV.", "Up to 8 eV, the mean ε₂ of the transitions between bands has a local peak of 22 at 1.9 eV. For light polarised along c, the ε₂ of the transitions between bands is already over 1 at 0.3 eV, the lowest energy that is looked at, so no onset is given. A clear window, in which it stays under 1 just above the plasmon, is looked for only where the plasmon lies under 5 eV.", "At 633 nm, by axis, ε is 3.2 + 25i across c and −5.1 + 18i along c. Depending on the polarisation, it reflects 55% across c and 58% along c, a contrast of 3 points.", "The absorption of a small sphere of it in water has no strong, clear peak between 0.5 and 5 eV, but rises to 58 μm² per μm³ by 5 eV. The sphere's plasmon needs ε₁ near −3.5 and a small ε₂.", "From 1.43 eV to 2.03 eV, ε₁ is negative for one polarisation and positive for another, and that is the widest of several such stretches. But to count as hyperbolic it has to be larger in size than ε₂ in both, and no such range is 0.05 eV wide. Within that stretch it comes nearest at 1.79 eV, where ε is 5.6 + 22i across c and −6.3 + 24i along c."]}, "run_times": {"this_property": ["r²SCAN single point with independent-particle optics (10 atoms, 400 k-points, 200-point k-mesh for the optics, 198 bands, k·p interpolation between the k-points): 2.8 min on 4 vCPUs (Intel Xeon)."]}}